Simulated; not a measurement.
{"formula": "Ba2Pb", "space_group": "Pnma", "property": "band gap", "method": {"name": "HSE06, without phonons or spin–orbit coupling, but for the values that name the coupling", "program": "dft"}, "notes": ["The change that spin–orbit coupling makes to the gap is from HSE06 made self-consistent with it.", "In our tests on 16 gaps under 4 eV, HSE06 with the coupling was 0.2 eV narrower than measured on average, and it can be 1 eV narrower in an ionic crystal.", "The remaining notes are on the crystal's structure and ground state.", "The ground state's two gaps alone don't show whether spin–orbit coupling has inverted the bands."], "caution": "Some of these results are doubtful; see the notes after them.", "values": {"band_gap_eV": 0.36, "gap_type": "direct", "valence_top_at": "Γ", "conduction_bottom_at": "Γ", "least_direct_gap_eV": 0.36, "band_gap_with_spin_orbit_eV": 0.26, "least_direct_gap_with_spin_orbit_eV": 0.26}, "structure": {"cell": {"a": 8.855, "b": 5.741, "c": 10.702}, "sites": [["Ba", "4c", 0.0184, 0.25, 0.1791], ["Ba", "4c", 0.1547, 0.25, 0.5806], ["Pb", "4c", 0.2491, 0.25, 0.8995]], "relaxed_in": "r²SCAN", "starting_structure": "a calculated one from the Materials Project"}, "ground_state": {"method": "r²SCAN", "program": "dft", "energy_above_hull_meV_per_atom": 0, "band_gap_eV": 0.26, "band_gap_with_spin_orbit_eV": 0.16, "magnetic_order": "none"}, "notes_on_the_results": {"notes": ["In so narrow a gap the coupling may have inverted the bands, which this calculation doesn't check."], "on_the_method": {"known_error": "In our tests on 27 semiconductors to which it gave under 1 eV, HSE06 missed the measured gap by 0.2 eV on average."}}, "run_times": {"this_property": ["HSE06 single point with band energies, 3 runs (12 atoms, 45 k-points): from 37 s (bands at 7 k-points) to 62 s (bands at 9 k-points) on 32 vCPUs (AMD EPYC), summing to 2.4 min.", "HSE06 single point with band energies, 6 runs (12 atoms): from 28 s (12 k-points, bands at 8 k-points) to 38 s (18 k-points, bands at 5 k-points) on 16 vCPUs (AMD EPYC), summing to 3.4 min.", "HSE06+SOC single point (12 atoms, 18 k-points): 2.5 min on 16 vCPUs (AMD EPYC).", "HSE06+SOC single point with band energies, 2 runs (12 atoms, 18 k-points, bands at 5 k-points): 4.2 to 4.8 min each on 16 vCPUs (AMD EPYC).", "Together these used 5.2 vCPU-hours."]}}